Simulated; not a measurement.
{"formula": "Ba5Al5Sn", "space_group": "P-6m2", "property": "surface energy and work function", "of": {"face": "(1 0 -1 0)", "terminations": ["half a plane of Ba, with 2 Al at 0.82 Å beneath it as cut", "half a plane of Ba, with Al at 1.63 Å beneath it as cut"]}, "method": {"name": "r²SCAN on a slab", "program": "dft", "known_error": "In our r²SCAN tests, work functions were 0.2 eV too low on average and up to 0.7 (37 faces of 16 crystals), and five elements' mean surface energies within 21% of measurement; compounds' are untested."}, "notes": ["The surface stress is rough: in our test on one face of a metal, it went from 0.8 to 1.9 N/m with the mesh and the thickness.", "The cut leaves half of one plane on each side, and a face that ends in a whole plane can have very different values.", "The cut breaks 17.6 Ba–Al (3.50 to 3.77 Å), 10.3 Ba–Ba (3.78 to 4.52 Å), 5.9 Ba–Sn (3.50 to 4.16 Å) and 2.9 Al–Al (2.83 Å) bonds per nm², for the two new faces together.", "The slab's two sides differ, so its energy and stress are their means, and any pair of numbers is in the order of the terminations.", "The slab is bare and stoichiometric. A learned potential (PET-OMat) chose its cut and starting positions, from which r²SCAN relaxed it, with its middle held. A reconstruction may have been missed, and no other thickness was tried.", "The values leave out spin–orbit coupling."], "values": {"mean_surface_energy_J_per_m2": 0.66, "work_function_eV": [2.14, 2.21], "mean_tensile_surface_stress_averaged_over_directions_N_per_m": 0.4, "outer_atoms_move_out_from_slab_middle_A": [{"Ba": -0.16}, {"Ba": -0.43}]}, "structure": {"cell": {"a": 6.062, "c": 11.252}, "sites": [["Ba", "1a", 0, 0, 0], ["Ba", "2h", "1/3", "2/3", 0.3277], ["Ba", "2i", "2/3", "1/3", 0.2006], ["Al", "2g", 0, 0, 0.3256], ["Al", "3k", 0.8221, 0.1779, 0.5], ["Sn", "1c", "1/3", "2/3", 0]], "relaxed_in": "r²SCAN", "starting_structure": "a calculated one from the Materials Project", "slab": {"atoms": 22, "thickness_A": 10.5, "surface_cell": {"a": 6.06, "b": 11.25, "gamma": 90.0}}}, "ground_state": {"method": "r²SCAN", "program": "dft", "energy_above_hull_meV_per_atom": 0, "magnetic_order": "none"}, "notes_on_the_results": {"notes": ["Another cut of this face gives 0.67 J/m², as the mean of its two sides."]}, "run_times": {"this_property": ["The learned potential PET-OMat, first guess at the structure, which DFT may not use (11 atoms): 12 s on 4 vCPUs (AMD EPYC).", "The learned potential PET-OMat, screening and relaxations of candidate slabs, 3 runs (at most 112 atoms): from 68 s (1 face) to 5.0 min (12 faces) on 16 vCPUs (AMD EPYC), summing to 7.3 min.", "r²SCAN relaxation in a fixed cell, 6 runs (cell with vacuum): from 12 s (11 atoms, 36 k-points, 5 steps) to 89 s (33 atoms, 18 k-points, 5 steps) on 16 vCPUs (AMD EPYC), summing to 5.4 min.", "r²SCAN single point, 2 runs (11 atoms): 26 s (81 k-points, cell with vacuum) and 33 s (486 k-points) on 4 vCPUs (AMD EPYC).", "r²SCAN single point, 8 runs: from 18 s (22 atoms, 45 k-points, cell with vacuum) to 1.9 min (33 atoms, 45 k-points, cell with vacuum) on 16 vCPUs (AMD EPYC), summing to 7.4 min.", "Together these used 5.4 vCPU-hours.", "These runs were for 6 cuts of its faces together."]}}